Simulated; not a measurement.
{"formula": "C3H14Cl5N", "space_group": "Cc", "property": "refractive index and optical absorption", "method": {"name": "r²SCAN+rVV10 by independent particles, moved to HSE06's gap, without excitons, local fields, phonons or spin–orbit coupling", "program": "dft", "known_error": "In our tests on three crystals of molecules or rare-gas atoms the refractive index was 6 to 9% too high, partly because their relaxed cells are denser than the measured ones."}, "notes": ["The onsets rest on HSE06's gap, which is too narrow in such crystals, and leave out excitons, which lower a real edge and so take back much of that error, or reverse it. In our two tests, that gap lay 0.3 and 0.4 eV above the measured edge of absorption.", "The remaining notes are on the crystal's structure and ground state.", "In a crystal of molecules, the gap in r²SCAN+rVV10 was typically 35 to 45% narrower than by G₀W₀ in our tests."], "structure": {"cell": {"a": 7.201, "b": 13.183, "c": 12.088, "beta": 106.04}, "sites": [["C", "4a", 0, 0.0715, 0], ["C", "4a", 0.1955, 0.2245, -0.0009], ["C", "4a", 0.2422, 0.1255, 0.1767], ["H", "4a", -0.0011, 0.2035, 0.0905], ["H", "4a", 0.108, 0.0239, 0.9779], ["H", "4a", 0.086, 0.2525, 0.9243], ["H", "4a", 0.1154, 0.2843, 0.3614], ["H", "4a", 0.1656, 0.0843, 0.2284], ["H", "4a", 0.1934, 0.4894, 0.7388], ["H", "4a", 0.2549, 0.1323, 0.7138], ["H", "4a", 0.2671, 0.2871, 0.0525], ["H", "4a", 0.3008, 0.1784, 0.9726], ["H", "4a", 0.3139, 0.192, 0.2223], ["H", "4a", 0.3474, 0.0766, 0.1537], ["H", "4a", 0.3984, 0.4002, 0.4222], ["H", "4a", 0.4244, 0.4702, 0.5518], ["H", "4a", 0.502, 0.0634, 0.5456], ["N", "4a", 0.1007, 0.1594, 0.0683], ["Cl", "4a", 0.0385, 0.3665, 0.2087], ["Cl", "4a", 0.0729, 0.1279, 0.7177], ["Cl", "4a", 0.1668, 0.2306, 0.4573], ["Cl", "4a", 0.2754, 0.3998, 0.7529], ["Cl", "4a", 0.4905, 0.011, 0.4515]], "relaxed_in": "r²SCAN+rVV10", "starting_structure": "a calculated one from the Materials Project"}, "values": {"refractive_index_at_long_wavelengths": 1.59, "electronic_permittivity": 2.52, "refractive_index_at_589_nm": 1.6, "refractive_index_at_589_nm_by_polarisation": {"along b": 1.6, "at 6° from a": 1.6, "nearly perpendicular to the ab plane": 1.61}, "birefringence_at_long_wavelengths": 0.013, "birefringence_at_589_nm": 0.014, "abbe_number": 55, "onset_of_direct_absorption_at_1_per_μm_eV": 7.3, "onset_above_band_gap_eV": 0.06, "onset_of_direct_absorption_at_10_per_μm_eV": 7.63, "direct_absorption_at_589_nm_per_μm": 0, "efficiency_of_an_ideal_solar_cell_0.5_μm_thick_by_direct_absorption_percent": 0.0}, "ground_state": {"method": "r²SCAN+rVV10", "program": "dft", "energy_above_hull_meV_per_atom": 50, "magnetic_order": "none"}, "notes_on_the_results": {"notes": ["Every transition is moved up by 0.87 eV, which makes the least direct gap 7.25 eV, as in HSE06. That is also its band gap, to within 0.02 eV.", "The transition across r²SCAN+rVV10's least direct gap, at Γ, is allowed: its Kane energy 2|p|²/m is 3.11 eV, as a mean over polarisations. That is summed over the 5 transitions within about 0.03 eV of the lowest.", "Some polarisation reaches 1 per μm at 7.27 eV, and at 7.38 eV all of them do, a spread of 0.10 eV. The first polarisation lies at 4° from c and the last along b, 90° apart.", "Up to 14 eV, the mean ε₂, smoothed by 0.1 eV, has a peak of 2.9 at 8.6 eV."]}, "run_times": {"this_property": ["HSE06 single point with band energies (46 atoms, 12 k-points, bands at 4 k-points): 29 s on 16 vCPUs (AMD EPYC).", "r²SCAN+rVV10 single point with independent-particle optics (46 atoms, 40 k-points, 20-point k-mesh for the optics, 199 bands, k·p interpolation between the k-points): 35 s on 16 vCPUs (AMD EPYC).", "r²SCAN+rVV10 single point with independent-particle optics (46 atoms, 40 k-points, 1 k-point for the optics, 88 empty bands): 36 s on 16 vCPUs (AMD EPYC).", "Together these used 27 vCPU-minutes."]}}